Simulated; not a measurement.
{"formula": "ScNbO4", "space_group": "C2/m", "property": "relaxed structure and formation energy", "method": {"name": "r²SCAN", "program": "dft", "known_error": "On oxides and halides in our tests, it missed measured formation enthalpies by 0.07 eV per atom and volumes by 1% on average. Its competing phases and elements may have used one too. Put on one zero, their energies agreed within 0.13 meV per atom in nine of ten, but about one magnetic run in fifty ended in another state."}, "notes": ["A learned potential took the relaxation's first steps, and DFT finished it. No distortion of lower symmetry was looked for, except any that an order of spins or orbitals brings, so the crystal may be unstable against one.", "The hull is built from a list of measured and predicted phases of these elements, in the same method. Most of those were relaxed by a learned potential and then loosely by DFT, which in a few left the potential's cell as it was.", "In our tests the cohesive energies of 22 transition metals missed by 0.4 eV per atom on average, and a compound carries its elements' errors in proportion.", "A label such as O1 counts that element's sites, in the structure's order.", "The formation energy is relative to hcp Sc (ferromagnetic in r²SCAN, unlike the real metal; the moments lower that metal by about 40 meV per Sc atom), bcc Nb and O₂ molecules.", "In a wide-gap oxide of Ti, V, Nb, Ta, Mo or W, the gap in r²SCAN is typically 0 to 15% below the measured edge of absorption, by our tests."], "values": {"formation_energy_eV_per_atom": -3.339, "energy_above_hull_meV_per_atom": 21, "cohesive_energy_eV_per_atom": 6.98, "band_gap_eV": 3.75, "gap_is_direct": false, "least_direct_gap_eV": 4.21, "density_g_per_cm3": 4.08, "volume_Å3_per_atom": 13.7, "magnetic_order": "none", "dimensions_of_bonding": 3, "is_polar": false, "nearest_neighbours_Å": {"Nb–O": 1.81, "Sc–O": 2.02}, "neighbours": {"Sc": "6 O at 2.02 to 2.24 Å [ScO₆ octahedron, uneven bonds, angles 74 to 103°]", "Nb": "6 O at 1.81 to 2.32 Å [NbO₆ octahedron, uneven bonds, angles 75 to 107°]", "O1": "2 Nb at 1.88 and 2.32 Å and 1 Sc at 2.06 Å", "O2": "1 Nb at 1.81 Å and 1 Sc at 2.02 Å (Nb–O–Sc 171°)", "O3": "3 Sc (2 at 2.06 and 1 at 2.24 Å) and 1 Nb at 2.12 Å", "O4": "2 Nb at 2.00 Å (155° apart) and 1 Sc at 2.21 Å"}, "shortest_distances_of_other_pairs_Å": {"Sc–Nb": 3.27, "Sc–Sc": 3.29, "Nb–Nb": 3.35}, "lowest_mixture_of_other_formulas": [{"formula": "Sc11Nb3O24", "space_group": "P1", "share_of_atoms": 0.576, "formation_energy_eV_per_atom": -3.614, "structure_is_from": "the Materials Project"}, {"formula": "Nb2O5", "space_group": "C2/c", "share_of_atoms": 0.424, "formation_energy_eV_per_atom": -2.889, "structure_is_from": "the Materials Project"}], "energy_above_that_mixture_meV_per_atom": -33}, "measured": ["Measured on ScNbO4 (monoclinic wolframite-type, P2/c): band gap 4.8 eV (powder, UV-vis diffuse reflectance).", "Measured on ScNbO4 (P2/c): optical gap 4.8 eV (from a fit with excitons, not a Tauc plot, at room temperature, by diffuse reflectance, on a powder)."], "structure": {"cell": {"a": 12.87, "b": 3.901, "c": 6.855, "beta": 107.11}, "sites": [["Sc", "4i", 0.1982, 0, 0.3022], ["Nb", "4i", 0.1015, 0, 0.7195], ["O", "4i", 0.0517, 0, 0.3658], ["O", "4i", 0.1358, 0, 0.9945], ["O", "4i", 0.25, 0, 0.6445], ["O", "4i", 0.3698, 0, 0.3013]], "relaxed_in": "r²SCAN", "before_relaxation": {"source": "a calculated one from the Open Quantum Materials Database", "space_group": "C2/m", "cell": {"a": 12.859, "b": 3.917, "c": 6.867, "beta": 107.33}, "sites": [["Sc", "4i", 0.1976, 0, 0.3037], ["Nb", "4i", 0.1022, 0, 0.7211], ["O", "4i", 0.0529, 0, 0.3684], ["O", "4i", 0.1328, 0, 0.9985], ["O", "4i", 0.2525, 0, 0.6462], ["O", "4i", 0.3684, 0, 0.298]]}}, "notes_on_the_results": {"notes": ["Through its 6 O, Sc shares edges with 2 Sc and 3 Nb, and corners with 2 Sc (Sc–O–Sc 143°) and 2 Nb. Through its 6 O, Nb shares edges with 3 Sc and 1 Nb, and corners with 2 Sc and 2 Nb (Nb–O–Nb 155°).", "The crystal lies 21 meV per atom above another structure of this formula, one from the Materials Project in space group P2/c. That structure has a formation energy of −3.360 eV per atom and 11.6 Å³ per atom, and is listed with 12 atoms in its primitive cell. On its own mesh of k-points, that structure's gap is 4.0 eV in r²SCAN. The Materials Project or the COD lists a sample in that space group.", "No moments survive from a start with parallel spins.", "The band gap is indirect, from a point near k = (0.07, 0.45, 0.22) to the zone-boundary point k = (0, 0, 0.5). The least direct gap lies at the zone-boundary point k = (0, 0, 0.5). Here k is in the reciprocal axes of the conventional cell."]}, "run_times": {"relaxation_and_ground_state": ["The learned potential PET-MAD, first guess at the structure, which DFT may not use (12 atoms): 10 s on 4 vCPUs (Intel Xeon).", "r²SCAN single point, 2 runs (12 atoms): 12 s (72 k-points, spin-polarised) and 13 s (240 k-points) on 4 vCPUs (AMD EPYC).", "r²SCAN relaxation (12 atoms, 72 k-points, 7 steps): 7 s on 16 vCPUs (AMD EPYC).", "r²SCAN single point with band energies (12 atoms, 72 k-points, bands at 113 k-points): 7 s on 16 vCPUs (AMD EPYC).", "r²SCAN single point with band energies (12 atoms, 72 k-points, bands at 20 k-points): 9 s on 4 vCPUs (AMD EPYC).", "Together these used 6.7 vCPU-minutes."]}}